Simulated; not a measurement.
{"formula": "La6SbS5", "space_group": "C2/m", "property": "Bader charges", "method": {"name": "r²SCAN+rVV10, with Bader's analysis of the density", "program": "our DFT code", "known_error": "In our tests on over 100 crystals, our DFT code's and VASP's mean charges of an element differed by 0.01 e in the median, and by about 0.3 e at most, in perchlorates, where our DFT code's match a calculation with all the electrons."}, "notes": ["A Bader charge is not an oxidation state: in a salt it's usually smaller, and in an alloy it also counts how the atoms share the space.", "Our own script averages the atoms' charges, and gives any maximum of the density on a bond between two like atoms of a non-metal or metalloid to those atoms.", "Electrons between the atoms, as in an electride, count as an atom's unless the density has a maximum there.", "The values leave out spin–orbit coupling."], "structure": {"cell": {"a": 7.328, "b": 12.711, "c": 7.332, "beta": 109.62}, "sites": [["La", "4i", 0.2607, 0, 0.7404], ["La", "8j", 0.2393, 0.3262, 0.7385], ["Sb", "2a", 0, 0, 0], ["S", "2d", 0, 0.5, 0.5], ["S", "4g", 0, 0.3325, 0], ["S", "4h", 0, 0.1607, 0.5]], "relaxed_in": "r²SCAN+rVV10", "starting_structure": "a calculated one from the Alexandria database"}, "values": {"mean_charges_e": {"La": 1.58, "Sb": -1.68, "S": -1.55}, "mean_basin_volumes_Å3": {"La": 23.0, "Sb": 39.9, "S": 28.7}}, "ground_state": {"method": "r²SCAN+rVV10", "program": "our DFT code", "energy_above_hull_meV_per_atom": 34, "magnetic_order": "none"}, "run_times": {"this_property": ["Our DFT code, r²SCAN+rVV10 single point with Bader charges (12 atoms, 288 k-points): 23 s on 16 vCPUs (AMD EPYC)."]}}